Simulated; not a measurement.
{"formula": "TlSbTeSe", "space_group": "R3m", "property": "relaxed structure and formation energy", "method": {"name": "r²SCAN+rVV10", "program": "our DFT code"}, "notes": ["A learned potential took the relaxation's first steps, and DFT finished it. No distortion of lower symmetry was looked for, except any that an order of spins or orbitals brings, so the crystal may be unstable against one.", "The hull is built from a list of measured and predicted phases of these elements, in the same method. Most of those were relaxed by a learned potential and then loosely by DFT, which in a few left the potential's cell as it was.", "Without spin–orbit coupling, which lowers free atoms of Tl, Pb, Bi and Po, the cohesive energy is too high.", "Our list of phases has no other structure of this formula, so none was compared.", "Without spin–orbit coupling, a narrow gap in r²SCAN+rVV10 of a compound of Sb, Te, Hg or Tl can be too wide as well as too narrow.", "With spin–orbit coupling a gap in r²SCAN+rVV10 is usually too narrow, so it needn't be nearer the real one than the gap without."], "caution": "Some of these results are doubtful; see the notes after them.", "values": {"formation_energy_eV_per_atom": -0.311, "energy_above_hull_meV_per_atom": 5, "cohesive_energy_eV_per_atom": 2.9, "band_gap_eV": 0.16, "gap_is_direct": true, "least_direct_gap_eV": 0.16, "density_g_per_cm3": 7.17, "volume_Å3_per_atom": 30.84, "magnetic_order": "none", "formation_energy_with_spin_orbit_eV_per_atom": -0.275, "band_gap_with_spin_orbit_eV": 0.0, "states_at_fermi_level_with_spin_orbit_per_eV_per_atom": 0.0, "dimensions_of_bonding": 3, "is_polar": true, "nearest_neighbours_Å": {"Sb–Se": 2.95, "Sb–Te": 3.03, "Tl–Se": 3.14}, "neighbours": {"Tl": "3 Se at 3.14 Å and 3 Te at 3.49 Å [TlSe₃Te₃ octahedron, angles 76 to 99°]", "Sb": "3 Se at 2.95 Å and 3 Te at 3.03 Å [SbSe₃Te₃ octahedron]", "Te": "3 Sb at 3.03 Å and 3 Tl at 3.49 Å", "Se": "3 Sb at 2.95 Å and 3 Tl at 3.14 Å"}, "lowest_mixture_of_other_formulas": [{"formula": "TlSbSe2", "space_group": "P2_1/m", "share_of_atoms": 0.5, "formation_energy_eV_per_atom": -0.389, "structure_is_from": "the Materials Project"}, {"formula": "TlSbTe2", "space_group": "R-3m", "share_of_atoms": 0.5, "formation_energy_eV_per_atom": -0.243, "structure_is_from": "the Materials Project"}], "energy_above_that_mixture_meV_per_atom": 5}, "structure": {"cell": {"a": 4.296, "c": 23.159}, "sites": [["Tl", "3a", 0, 0, 0], ["Sb", "3a", 0, 0, 0.4853], ["Te", "3a", 0, 0, 0.2274], ["Se", "3a", 0, 0, 0.75]], "relaxed_in": "r²SCAN+rVV10", "before_relaxation": {"source": "a calculated one from the Open Quantum Materials Database", "space_group": "R3m", "cell": {"a": 4.337, "c": 23.251}, "sites": [["Tl", "3a", 0, 0, 0], ["Sb", "3a", 0, 0, 0.488], ["Te", "3a", 0, 0, 0.2311], ["Se", "3a", 0, 0, 0.7537]]}}, "notes_on_the_results": {"notes": ["The values with spin–orbit coupling rest on a further run, with no atom moved. All the others leave it out. In our tests on six compounds, our DFT code and VASP differed by 0.01 eV per atom on average in the coupling's effect on the formation energy. The states at the Fermi level that it has with the coupling are averaged over about 0.1 eV, and the mesh of k-points doesn't resolve so few.", "With a gap as narrow as this crystal's, r²SCAN+rVV10 can put the wrong valley lowest, as it does in Ge.", "Through its 3 Te and 3 Se, Tl shares edges with 6 Tl and 6 Sb, and corners with 6 Sb. Through its 3 Te and 3 Se, Sb shares edges with 6 Tl and 6 Sb, and corners with 6 Tl.", "The formation energy is relative to hcp Tl, rhombohedral Sb, trigonal Te and trigonal Se.", "No moments survive from a start with parallel spins.", "The band gap is direct, at Γ.", "With spin–orbit coupling any gap is at most 0.03 eV."], "on_the_method": {"known_error": "On compounds with a large volume per atom in our tests, it missed measured formation enthalpies by 0.06 eV per atom and volumes by 1.7% on average. Its competing phases and elements may have used any of our builds. Put on one zero, their energies agreed within 0.13 meV per atom in nine of ten, but about one magnetic run in fifty ended in another state."}}, "run_times": {"relaxation_and_ground_state": ["The learned potential PET-MAD, first guess at the structure, which DFT may not use (4 atoms): 10 s on 4 vCPUs (AMD EPYC).", "Our DFT code, r²SCAN+rVV10 single point, 4 runs (4 atoms): from 6 s (108 k-points, light settings) to 11 s (81 k-points, spin-polarised) on 4 vCPUs (Intel Xeon), summing to 34 s.", "Our DFT code, r²SCAN+rVV10 relaxation, 2 runs (4 atoms): 27 s (196 k-points, 8 steps) and 29 s (392 k-points, 6 steps) on 4 vCPUs (Intel Xeon).", "Our DFT code, r²SCAN+rVV10 single point with band energies, 3 runs (4 atoms, 196 k-points): from 9 s (bands at 3 k-points) to 26 s (bands at 150 k-points) on 4 vCPUs (Intel Xeon), summing to 45 s.", "Our DFT code, r²SCAN+rVV10+SOC single point with band energies (4 atoms, 108 k-points, bands at 7 k-points): 16 s on 4 vCPUs (Intel Xeon).", "Our DFT code, r²SCAN+rVV10+SOC single point with density of states (4 atoms, 1,323 k-points): 39 s on 16 vCPUs (AMD EPYC).", "Together these used 21 vCPU-minutes."]}}